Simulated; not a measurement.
{"formula": "Li3Y2NpS6", "space_group": "C2/m", "property": "relaxed structure and formation energy", "method": {"name": "r²SCAN", "program": "dft", "known_error": "On compounds of Pa to Cm in our tests, with or without rVV10, it missed over 50 measured formation enthalpies by 0.07 to 0.08 eV per atom and 147 volumes by 2.2% on average."}, "notes": ["A learned potential took the relaxation's first steps, and DFT finished it. No distortion of lower symmetry was looked for, except any that an order of spins or orbitals brings, so the crystal may be unstable against one.", "The values with spin–orbit coupling rest on a further run, with no atom moved and the spins started along c. All the others leave it out. With Pa to Cm we haven't tested the coupling's effect on the formation energy against measurement, and it can differ much between functionals and between programs.", "The hull is built from a list of measured and predicted phases of these elements, in the same method. Most of those were relaxed by a learned potential and then loosely by DFT, which in a few left the potential's cell as it was.", "In our tests the cohesive energies of 22 transition metals missed by 0.4 eV per atom on average, and a compound carries its elements' errors in proportion.", "In our tests the cohesive energies of Th to Cm missed by up to 1 eV per atom.", "A label such as Li1 counts that element's sites, in the structure's order.", "The formation energy is relative to bcc Li, hcp Y (ferromagnetic in r²SCAN, unlike the real metal; the moments lower that metal by about 40 meV per Y atom), α-Np and orthorhombic S₈.", "Our list of phases has no other structure of this formula, so none was compared.", "A partly filled 5f shell has several states in r²SCAN, and a calculation can end in one that is up to 0.1 eV per atom above the lowest, with another gap and another ranking of the magnetic orders.", "The moments on neptunium are the spins alone, without the orbital moment, which opposes the spin and is usually as large or larger. The real moments on neptunium, and their order, may be quite different, or they may vanish.", "Neptunium has no stable isotope, so this crystal is radioactive.", "With spin–orbit coupling a gap in r²SCAN is usually too narrow, so it needn't be nearer the real one than the gap without.", "r²SCAN can choose the wrong magnetic order, or give one to a crystal that really has none."], "structure": {"cell": {"a": 6.846, "b": 11.867, "c": 6.575, "beta": 110.23}, "sites": [["Li", "2a", 0, 0, 0], ["Li", "4g", 0, 0.3285, 0], ["Y", "4h", 0, 0.1663, 0.5], ["Np", "2d", 0, 0.5, 0.5], ["S", "4i", 0.2434, 0, 0.7512], ["S", "8j", 0.2468, 0.17, 0.2495]], "relaxed_in": "r²SCAN", "before_relaxation": {"source": "a calculated one from the Alexandria database", "space_group": "C2/m", "cell": {"a": 6.809, "b": 11.791, "c": 6.582, "beta": 110.1}, "sites": [["Li", "2a", 0, 0, 0], ["Li", "4g", 0, 0.3316, 0], ["Y", "4h", 0, 0.166, 0.5], ["Np", "2d", 0, 0.5, 0.5], ["S", "4i", 0.2492, 0, 0.7527], ["S", "8j", 0.2486, 0.1676, 0.248]]}}, "values": {"formation_energy_eV_per_atom": -2.045, "energy_above_hull_meV_per_atom": 13, "cohesive_energy_eV_per_atom": 4.97, "band_gap_eV": 1.07, "gap_is_direct": true, "least_direct_gap_eV": 1.07, "density_g_per_cm3": 4.16, "volume_Å3_per_atom": 20.88, "magnetic_order": "antiferromagnetic", "kind_of_order_is_decided_in_this_method": null, "net_moment_μB_per_formula_unit": 0.0, "formation_energy_with_spin_orbit_eV_per_atom": -2.03, "band_gap_with_spin_orbit_eV": 0.85, "dimensions_of_bonding": 3, "is_polar": false, "nearest_neighbours_Å": {"Li–S": 2.68, "Y–S": 2.74, "Np–S": 2.8}, "neighbours": {"Li1": "6 S (2 at 2.71 and 4 at 2.78 Å) [LiS₆ octahedron, angles 87 to 93°]", "Li2": "6 S (2 at 2.68, 2 at 2.77 and 2 at 2.81 Å) [LiS₆ octahedron]", "Y": "6 S at 2.74 Å [YS₆ octahedron]", "Np": "6 S at 2.80 Å [NpS₆ octahedron]", "S1": "3 Li (1 at 2.71 and 2 at 2.81 Å), 2 Y at 2.74 Å and 1 Np at 2.80 Å", "S2": "3 Li (1 at 2.68, 1 at 2.77 and 1 at 2.78 Å), 2 Y at 2.74 Å and 1 Np at 2.80 Å"}, "shortest_distances_of_other_pairs_Å": {"Li–Y": 3.81, "Li–Np": 3.84, "Li–Li": 3.9, "Y–Y": 3.95, "Y–Np": 3.95}, "lowest_mixture_of_other_formulas": [{"formula": "LiYS2", "space_group": "R-3m", "share_of_atoms": 0.667, "formation_energy_eV_per_atom": -2.123, "structure_is_from": "the Materials Project"}, {"formula": "Np2S3", "space_group": "Pnma", "share_of_atoms": 0.208, "formation_energy_eV_per_atom": -2.181, "structure_is_from": "the Materials Project"}, {"formula": "Li2S", "space_group": "Fm-3m", "share_of_atoms": 0.125, "formation_energy_eV_per_atom": -1.511, "structure_is_from": "the Materials Project"}], "energy_above_that_mixture_meV_per_atom": 13}, "notes_on_the_results": {"notes": ["Through its 6 S, each Li shares edges with 6 Li, 4 Y and 2 Np, and corners with 4 Y and 2 Np. Through its 6 S, Y shares edges with 6 Li, 3 Y and 3 Np, and corners with 6 Li. Through its 6 S, Np shares edges with 6 Li and 6 Y, and corners with 6 Li.", "Its gap is called direct or indirect in the zone of the magnetic cell, which is twice as large as the crystal's primitive cell and folds its bands. r²SCAN puts the filled 5f levels of neptunium too high and the empty ones too low, so the real gap may be much wider than r²SCAN's.", "A run with spin–orbit coupling can settle in several states, so it was started both afresh and from the saved density of a run without the coupling. The start from the density gives the values with the coupling, since it ended 14 meV per Np atom below the fresh start, which had a gap of 0.71 eV. These starts can't rule out a still lower state. Each run that read the density was on the DFT code, and its time includes a repeat of the run that saved it.", "The runs that ranked the magnetic orders may have filled the f orbitals differently. Another order may be as low or lower, so the one that is given isn't established."]}, "run_times": {"relaxation_and_ground_state": ["The learned potential PET-OMat, first guess at the structure, which DFT may not use (12 atoms): 13 s on 4 vCPUs (AMD EPYC).", "r²SCAN single point, 3 runs (12 atoms, spin-polarised): from 54 s (80 k-points, light settings) to 60 s (36 k-points) on 4 vCPUs (Intel Xeon), summing to 2.8 min.", "r²SCAN single point, 11 runs (spin-polarised): from 15 s (12 atoms, 96 k-points, light settings) to 72 s (24 atoms, 96 k-points) on 16 vCPUs, summing to 6.5 min.", "r²SCAN relaxation, 3 runs (spin-polarised): from 44 s (24 atoms, 24 k-points, 2 steps) to 1.9 min (24 atoms, 40 k-points, 4 steps) on 16 vCPUs, summing to 3.7 min.", "r²SCAN single point with band energies, 3 runs (24 atoms, spin-polarised): from 38 s (12 k-points, bands at 11 k-points) to 2.7 min (96 k-points, bands at 68 k-points) on 16 vCPUs (Intel Xeon), summing to 5.8 min.", "r²SCAN+SOC single point with band energies, 2 runs (24 atoms, 12 k-points): 83 s (bands at 11 k-points) and 27 min (with a search for the band edges over many further k-points) on 16 vCPUs.", "r²SCAN+SOC single point with band energies, 2 runs (24 atoms, 12 k-points): 16 min (bands at 11 k-points) and 2.1 h (with a search for the band edges over many further k-points) on 4 vCPUs (Intel Xeon).", "Together these used 21 vCPU-hours."]}}